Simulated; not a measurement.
{"formula": "Rb2NaGaBi2", "space_group": "Ibam", "property": "refractive index and optical absorption", "method": {"name": "r²SCAN with spin–orbit coupling, by independent particles, with the shift that would give HSE06's gap without the coupling, and without excitons, local fields or phonons", "program": "dft", "known_error": "In our tests it missed 15 measured gaps of compounds of Tl, Pb or Bi by 0.4 eV on average, mostly too low, and eight refractive indices were 4% too high."}, "notes": ["Each transition is smeared by 0.1 eV, which limits how well an onset is placed.", "The remaining notes are on the crystal's structure and ground state.", "The ground state's two gaps alone don't show whether spin–orbit coupling has inverted the bands.", "Without spin–orbit coupling, the gap in r²SCAN+rVV10 of a compound of Pb, Bi or Po can be far wider than the real one, as it is in PbTe and Bi₂Te₃.", "With spin–orbit coupling a gap in r²SCAN+rVV10 is usually too narrow, unless the bands are inverted, so it needn't be nearer the real one than the gap without."], "caution": "Some of these results are doubtful; see the notes after them.", "values": {"refractive_index_at_long_wavelengths": 3.89, "electronic_permittivity": 15.1, "refractive_index_at_589_nm": 3.18, "refractive_index_at_589_nm_by_polarisation": {"along a": 2.82, "along b": 3.16, "along c": 3.52}, "birefringence_at_long_wavelengths": 0.918, "birefringence_at_589_nm": 0.701, "abbe_number": null, "onset_of_direct_absorption_at_1_per_μm_eV": 0.25, "onset_above_band_gap_eV": 0.0, "onset_of_direct_absorption_at_10_per_μm_eV": 1.22, "direct_absorption_at_589_nm_per_μm": 21, "efficiency_of_an_ideal_solar_cell_0.5_μm_thick_by_direct_absorption_percent": 2.9}, "structure": {"cell": {"a": 7.308, "b": 16.317, "c": 7.251}, "sites": [["Rb", "8j", 0.2364, 0.1673, 0], ["Na", "4a", 0, 0, 0.25], ["Ga", "4b", 0.5, 0, 0.25], ["Bi", "8j", 0.2077, 0.4037, 0]], "relaxed_in": "r²SCAN+rVV10", "starting_structure": "a calculated one, made by putting other elements into a structure from the Materials Project or the Crystallography Open Database and relaxing it with the learned potential PET-OMat"}, "ground_state": {"method": "r²SCAN+rVV10", "program": "dft", "energy_above_hull_meV_per_atom": 0, "magnetic_order": "none"}, "notes_on_the_results": {"notes": ["Every transition is moved up by 0.08 eV, which without the coupling would make the least direct gap 0.72 eV, as in HSE06. The coupling narrows r²SCAN's least direct gap by 0.47 eV, to 0.17 eV, which the shift makes 0.25 eV. It narrows r²SCAN's band gap by 0.46 eV, and the same change turns the 0.71 eV in HSE06 into 0.25 eV.", "Some polarisation reaches 1 per μm at 0.25 eV, and at 0.50 eV all of them do, a spread of 0.25 eV. By axis, it is first reached at 0.25 eV along a, 0.42 eV along b and 0.25 eV along c. In between, the strongest absorption falls back to 1.0 per μm, at 0.41 eV.", "Up to 7 eV, the mean ε₂, smoothed by 0.1 eV, has peaks of 9.1 at 1.6 eV, 12 at 3.0 eV and 9.5 at 4.0 eV.", "Light of 589 nm lies above the direct gap, so the index there is the real part of a complex one, which we haven't tested and which can change fast with the wavelength. The mean index rises by 0.4403 from 656 to 486 nm, for an Abbe number of 5.0, which doesn't count, since the crystal absorbs at or near those wavelengths.", "Sunlight (AM1.5G) offers 69.0 mA/cm² above the band gap of 0.25 eV, of which a film 500 nm thick on a mirror, with no reflection at its front, absorbs 66.8. With only the radiative loss of a perfect absorber with that gap, a film's efficiency would be 2.9%.", "Without the coupling, by the same functional and shift, absorption would reach 1 per μm at 0.92 eV, which is 0.21 eV above its band gap of 0.71 eV; the spread between polarisations would be 0.34 eV; at 589 nm the absorption would be 35 per μm and the index 3.38; a film's efficiency would be 21.3%."]}, "run_times": {"this_property": ["r²SCAN single point, 2 runs (12 atoms): 14 s (32 k-points) and 24 s (96 k-points) on 4 vCPUs (Intel Xeon).", "r²SCAN single point with band energies (12 atoms, 72 k-points, bands at 54 k-points): 17 s on 16 vCPUs (Intel Xeon).", "r²SCAN single point with band energies (12 atoms, 72 k-points, bands at 17 k-points): 28 s on 4 vCPUs (Intel Xeon).", "HSE06 single point with band energies (12 atoms, 32 k-points, bands at 7 k-points): 46 s on 16 vCPUs (Intel Xeon).", "r²SCAN+SOC single point with band energies (12 atoms, 32 k-points, with a search for the band edges over many further k-points): 47 s on 16 vCPUs (Intel Xeon).", "r²SCAN+SOC ground state and band symmetries (12 atoms, 4×4×4 k-mesh): 2.0 min on 16 vCPUs (Intel Xeon).", "r²SCAN+SOC single point with independent-particle optics (12 atoms, 128 k-points, 1,024-point k-mesh for the optics, 288 bands): 7.0 min on 16 vCPUs (Intel Xeon).", "r²SCAN single point with independent-particle optics (12 atoms, 128 k-points, 1,024-point k-mesh for the optics, 144 bands): 1.8 min on 16 vCPUs (Intel Xeon).", "r²SCAN single point with independent-particle optics (12 atoms, 75 k-points, 144 bands, k·p interpolation between the k-points): 97 s on 4 vCPUs (Intel Xeon).", "Together these used 3.6 vCPU-hours."]}}